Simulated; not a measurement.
{"formula": "Ir3Ge7", "space_group": "Im-3m", "property": "dilute substitutional solute", "of": {"solute": "Cu"}, "method": {"name": "r²SCAN supercell, relaxed in a fixed cell and corrected for its strain", "program": "dft", "known_error": "In pure non-magnetic metals, plain r²SCAN missed 22 measured heats of solution by 0.13 eV on average and up to 0.5, 32 changes of volume by 0.6 Å³ and up to 3.8, with transition metals' the worst, and 18 bindings with a vacancy by 0.07 eV and up to 0.2, and all three heats at saturation were 0.3 to 0.7 eV too high; no compound was checked."}, "notes": ["One atom of Cu took the place of one of Ge or Ir in a supercell of 80 atoms that repeats every 12.3 Å, and the atoms were relaxed in the fixed cell. Each of three unlike sites was calculated.", "An element's sites are numbered in the order in which the structure lists them.", "The values leave out spin–orbit coupling."], "values": {"replaces": "Ge", "site": ["Ge", "12d", 0.25, 0, 0.5], "heat_of_solution_from_its_element_eV": -0.11, "chemical_potential_of_the_replaced_atom_for_that_heat_from_its_element_eV": 0.0, "heat_of_solution_at_saturation_eV": -0.11, "change_of_volume_Å3_per_solute_atom": -1.4}, "structure": {"cell": {"a": 8.704}, "sites": [["Ir", "12e", 0.3398, 0, 0], ["Ge", "12d", 0.25, 0, 0.5], ["Ge", "16f", 0.1673, 0.1673, 0.1673]], "relaxed_in": "r²SCAN", "starting_structure": "a calculated one from the Materials Project"}, "ground_state": {"method": "r²SCAN", "program": "dft", "energy_above_hull_meV_per_atom": 10, "magnetic_order": "none"}, "notes_on_the_results": {"notes": ["Its heat of solution on Ge1 is −0.11 eV, counted from fcc Cu (space group Fm-3m), so dissolving it gives off heat. That is for the growth of the host that favours the solute most, with a chemical potential, counted from the element at 0 K, of 0.00 eV for Ge, in equilibrium with elemental Ge. The heat would be 0.77 eV on Ge2 and 1.97 eV on Ir, in the growth that favours each. None of the compounds of Cu that were calculated would form first in that growth, so the heat at saturation is the same. With little or no cost even then, it may dissolve far beyond the dilute limit, or form a compound that isn't listed.", "With the Cu on Ge1, relaxing moves the nearest atoms: 4 Ir by 0.09 Å outwards; 4 Ge by 0.10 Å inwards. The Cu stays on the site, and as nearest neighbours has 4 Ir at 2.67 Å and 4 Ge at 2.97 Å. By the cell's stress and the host's bulk modulus, each atom of Cu would shrink the crystal by 1.4 Å³, or 8% of a mean atom's volume. The Cu has next to no moment.", "On Ge2 the Cu would change the volume by −0.8 Å³, and has 4 Ge at 2.46 to 2.73 Å and 3 Ir at 2.63 Å. On Ir it would change the volume by +3.9 Å³, and has 8 Ge at 2.52 to 2.64 Å and 1 Ir at 2.80 Å.", "No site between the atoms was calculated. Each cell was relaxed again after the Cu had been pushed 0.3 Å off its place, so that no symmetry could hold it. That gained no more than 0.02 eV. A lower form may still have been missed. Zero-point motion and the entropy of vibrations are left out.", "The remaining notes are on the crystal's structure and ground state.", "Spin–orbit coupling takes the ground state's density of states at the Fermi level from 0.07 to 0.13 per eV per atom."]}, "run_times": {"this_property": ["Choice of a supercell: 2 s on 16 vCPUs (AMD EPYC).", "r²SCAN single point (20 atoms, 500 k-points): 18 s on 4 vCPUs (AMD EPYC 9R45).", "r²SCAN single point, 8 runs: from 11 s (20 atoms, 500 k-points) to 3.4 min (80 atoms, 5×5×5 k-mesh) on 16 vCPUs (AMD EPYC), summing to 13 min.", "r²SCAN relaxation in a fixed cell, 9 runs (80 atoms, 16 k-points): from 35 s (4 steps) to 2.6 min (6 steps) on 16 vCPUs, summing to 12 min.", "Together these used 6.7 vCPU-hours.", "Its runs, timed or not, include those on the perfect crystal, but not any shared ones behind its elements' energies and its competing phases."]}}